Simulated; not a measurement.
{"formula": "FeNi3", "space_group": "Pmmn", "property": "phonon-limited electrical resistivity", "method": {"name": "Harmonic phonons and their coupling to each spin's electrons by linear response in PBEsol, without spin–orbit coupling, and then the Boltzmann equation with the spins held in the ground state's order, whose result our own script scales to the converged plasma energies", "program": "dft", "known_error": "It leaves out magnons and disorder of the spins, and in our tests it gave 0.24 to 0.79 times the measured resistivities of seven magnets that are ordered at 300 K, and Fe's current a polarisation of 21%, against 77% measured in a film (arXiv:2412.20531)."}, "notes": ["Its metals are perfectly ordered here, and a real alloy of them may not be. The resistivity is the ordered model's. Scattering by disorder is left out, and can far outweigh the phonons', so the disordered alloy's may be many times higher.", "The mesh of phonons stands for a supercell 12 Å wide.", "The resistivity that is given without an axis is the inverse of the conductivity's mean over directions, any mean free path is a mean too, and each plasma energy a root mean square.", "The current is shared between the spins by Ziman's formula, as if only phonons scattered, and no collision flipped a spin.", "Magnons and disorder of the spins are left out. They add to the resistivity and mix the two spins' currents, the more so the nearer the ordering temperature is, which isn't calculated here.", "A magnet's phonons are interpolated plainly, with no correction from the mesh for the Fermi surface, which can put λ a fifth or more off.", "These numbers are for spins that are held in order, which can itself make directions differ. If the real crystal orders only below 300 K, or not at all, then at 300 K its current isn't polarised, and any disordered moments may scatter more than the phonons do.", "It's in PBEsol since we don't run r²SCAN's linear response on magnets.", "The remaining notes are on the crystal's structure and ground state.", "r²SCAN puts the magnetic metals Cr, Fe and Co too low in energy beside many of their compounds, so one that has been made can seem unstable, most of all where that element is among its competing phases.", "r²SCAN can give a metal moments that are too large, or that the real one lacks, and can choose the wrong order."], "caution": "Some of these results are doubtful; see the notes after them.", "values": {"resistivity_300K_microohm_cm": 2.7, "resistivity_by_axis_300K_microohm_cm": {"a": 3.3, "b": 2.5, "c": 2.5}, "current_weighted_mean_free_path_300K_nm": 57, "currents_spin_polarisation_towards_the_majority_percent": 95, "largest_size_of_that_polarisation_along_any_direction_percent": 96, "carriers_by_spin": {"majority": {"plasma_energy_eV": 4.9, "states_at_fermi_level_per_eV_per_atom": 0.16, "electron_phonon_coupling_lambda": 0.068, "transport_electron_phonon_coupling": 0.067}, "minority": {"plasma_energy_eV": 1.8, "states_at_fermi_level_per_eV_per_atom": 0.78, "electron_phonon_coupling_lambda": 0.3, "transport_electron_phonon_coupling": 0.34}}}, "structure": {"origin_choice": 2, "cell": {"a": 4.033, "b": 4.986, "c": 4.31}, "sites": [["Fe", "2a", 0.25, 0.25, 0.1676], ["Ni", "2b", 0.25, 0.75, 0.1732], ["Ni", "4e", 0.25, 0.0033, 0.668]], "relaxed_in": "r²SCAN", "starting_structure": "a calculated one from the Alexandria database"}, "ground_state": {"method": "r²SCAN", "program": "dft", "energy_above_hull_meV_per_atom": 37, "magnetic_order": "ferromagnetic"}, "notes_on_the_results": {"notes": ["The values aren't for the structure given, but for the one to which it relaxes again in PBEsol, where its volume is 2.3% smaller. The moments within its atoms' spheres are 14% below the ground state's, and its net moment is 4.55 μB per formula unit, against the ground state's 5.12.", "Any mean free path isn't scaled to the converged plasma energies, and its convergence wasn't checked. With an eighth of the points on the mesh for the Fermi surface, the resistivity differs by up to 5%. For any spin that carries much of the current, the full mesh's density of states is within 3% of the converged one. The phonons' own mesh wasn't refined. The phonons were calculated directly at none of the wavevectors that would double the primitive cell, so an instability there could be missed.", "The remaining notes are on the crystal's structure and ground state.", "The crystal lies 37 meV per atom above another structure of this formula, a measured one (COD 9013941) in space group Pm-3m."]}, "run_times": {"this_property": ["PBEsol single point, 2 runs (8 atoms, spin-polarised): 12 s (120 k-points) and 39 s (1,008 k-points) on 4 vCPUs (Intel Xeon).", "PBEsol relaxation (8 atoms, 420 k-points, spin-polarised, 6 steps): 6 s on 16 vCPUs (AMD EPYC).", "PBEsol DFPT electron–phonon coupling with its ground state and Boltzmann resistivity (8 atoms, 9×9×9 k-mesh, 3×3×3 q-mesh, 20×20×20 fine k- and q-mesh, spin-polarised): 87 min on 60 vCPUs (Intel Xeon).", "Together these used 87 vCPU-hours."]}}